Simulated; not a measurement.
{"formula": "Y2SnTe4", "space_group": "C2/m", "property": "Seebeck coefficient against doping and temperature", "of": {"carriers": "electrons"}, "method": {"name": "Boltzmann equation at a constant relaxation time, on HSE06's bands with spin–orbit coupling, as our own script fitted them to its levels and r²SCAN's", "program": "The DFT code and BoltzTraP2 26.3.1", "known_error": "In our tests on 16 doped crystals with gaps under 1 eV in r²SCAN, it missed 66 measured coefficients by 20 μV/K in the median, and nine in ten by under 70."}, "notes": ["BoltzTraP2 interpolated the bands from 585 k-points that symmetry leaves distinct, and misses further points near the edges by about 1 meV.", "Each mass is that of one parabolic band with as many electrons and the same conductivity or Seebeck coefficient. Those are of the electrons alone, and count the undoped crystal's own among them.", "The values without an axis are for grains of all orientations side by side. In so low a symmetry the axes are the conductivity's principal ones, which are found anew at each doping and temperature.", "While one sign of carrier conducts, the coefficient depends on how the relaxation time changes with energy, and not on its length. The second set of values has scattering in proportion to the density of states, which in doped crystals missed measurements by more, nearly always falling short, and sometimes had the wrong sign.", "The highest power factor is sought among the dopings of 10¹⁷ to 10²¹ per cm³ that give the coefficient the carriers' own sign, and leave the Fermi level within 0.5 eV of the gap.", "Doping only moves the Fermi level in the static crystal's bands, which is crude at 10²¹ per cm³. Phonon drag and polarons are left out, and whether the crystal can be so doped or so heated isn't calculated.", "The remaining notes are on the crystal's structure and ground state.", "Without spin–orbit coupling, a narrow gap in r²SCAN+rVV10 of a compound of Sb, Te, Hg or Tl can be too wide as well as too narrow."], "caution": "Some of these results are doubtful; see the notes after them.", "structure": {"cell": {"a": 16.38, "b": 4.383, "c": 7.599, "beta": 115.83}, "sites": [["Y", "4i", 0.2619, 0, 0.2768], ["Sn", "2a", 0, 0, 0], ["Te", "4i", 0.1236, 0, 0.4558], ["Te", "4i", 0.3628, 0, 0.0177]], "relaxed_in": "r²SCAN+rVV10", "starting_structure": "a calculated one from the Alexandria database"}, "values": {"net_doping_per_cm3": [1e+18, 1e+19, 1e+20, 1e+21], "seebeck_coefficient_microvolt_per_K": {"300 K": [-483, -292, -134, -27], "600 K": [-590, -394, -207, -57], "900 K": [-433, -442, -252, -85]}, "seebeck_coefficient_with_scattering_by_density_of_states_microvolt_per_K": {"300 K": [-388, -200, -81, -11], "600 K": [-513, -320, -151, -30], "900 K": [-257, -376, -198, -48]}, "seebeck_coefficient_by_axis_microvolt_per_K": {"best conducting": {"300 K": [-468, -278, -130, -24], "600 K": [-585, -389, -205, -54], "900 K": [-476, -439, -249, -80]}, "second": {"300 K": [-496, -305, -139, -30], "600 K": [-598, -401, -212, -60], "900 K": [-410, -446, -256, -87]}, "third": {"300 K": [-498, -305, -134, -26], "600 K": [-592, -396, -205, -58], "900 K": [-394, -440, -252, -91]}}, "conductivity_over_relaxation_time_1e18_per_ohm_m_s": {"300 K": [0.085, 0.84, 7.6, 58], "600 K": [0.075, 0.74, 7.1, 56], "900 K": [0.11, 0.68, 6.6, 54]}, "conductivity_over_relaxation_time_by_axis_1e18_per_ohm_m_s": {"best conducting": {"300 K": [0.12, 1.2, 9.9, 74], "600 K": [0.098, 0.97, 9.2, 71], "900 K": [0.13, 0.87, 8.4, 67]}, "second": {"300 K": [0.074, 0.74, 7.2, 59], "600 K": [0.07, 0.7, 6.8, 57], "900 K": [0.11, 0.66, 6.5, 55]}, "third": {"300 K": [0.061, 0.6, 5.7, 42], "600 K": [0.056, 0.56, 5.4, 41], "900 K": [0.084, 0.52, 5.0, 40]}}, "undoped_seebeck_coefficient_microvolt_per_K": {"600 K": -228, "900 K": -164}, "undoped_seebeck_coefficient_with_scattering_by_density_of_states_microvolt_per_K": {"600 K": 79, "900 K": 53}, "undoped_seebeck_coefficient_by_axis_microvolt_per_K": {"best conducting": {"600 K": -338, "900 K": -259}, "second": {"600 K": -205, "900 K": -114}, "third": {"600 K": -102, "900 K": -97}}, "undoped_conductivity_over_relaxation_time_1e18_per_ohm_m_s": {"600 K": 0.0033, "900 K": 0.076}, "undoped_conductivity_over_relaxation_time_by_axis_1e18_per_ohm_m_s": {"best conducting": {"600 K": 0.0039, "900 K": 0.087}, "second": {"600 K": 0.0032, "900 K": 0.078}, "third": {"600 K": 0.0029, "900 K": 0.064}}, "undoped_carriers_of_each_sign_per_cm3": {"600 K": 2.7e+16, "900 K": 6.8e+17}, "fermi_level_above_the_conduction_band_bottom_eV": {"300 K": [-0.07, -0.01, 0.07, 0.31], "600 K": [-0.22, -0.1, 0.04, 0.3], "900 K": [-0.36, -0.2, -0.01, 0.29]}, "conductivity_mass_in_electron_masses": {"300 K": [0.33, 0.34, 0.37, 0.48], "600 K": [0.38, 0.38, 0.4, 0.5], "900 K": [0.41, 0.42, 0.43, 0.52]}, "seebeck_mass_in_electron_masses": {"300 K": [0.93, 0.96, 1.1, 0.89], "600 K": [1.1, 1.1, 1.1, 0.96], "900 K": [1.1, 1.1, 1.1, 1.0]}, "highest_power_factor_over_relaxation_time_1e10_W_per_m_K2_s": {"300 K": 14, "600 K": 34, "900 K": 52}, "doping_at_that_power_factor_per_cm3": {"300 K": 1e+20, "600 K": 2e+20, "900 K": 3e+20}, "seebeck_coefficient_at_that_power_factor_microvolt_per_K": {"300 K": -123, "600 K": -150, "900 K": -162}, "gap_of_these_bands_eV": 0.77}, "ground_state": {"method": "r²SCAN+rVV10", "program": "dft", "energy_above_hull_meV_per_atom": 55, "magnetic_order": "none"}, "notes_on_the_results": {"notes": ["The bands are r²SCAN's, corrected by a fit to HSE06's own levels at 43 k-points. Near the edges the fit misses a point that is left out of it by about 3 meV, on average.", "The bands have a gap of 0.77 eV, against a gap of 0.55 eV in r²SCAN with spin–orbit coupling. HSE06 was made self-consistent on a thin k-mesh, which can widen a narrow gap by about 0.05 eV.", "Within 0.3 eV of their bottom, the conduction bands have minima at the zone-boundary point k = (0.5, 0.5, −0.5) (2 valleys) and at Γ (one valley, 0.05 eV higher). Here k is in the reciprocal axes of the conventional cell. Valleys with a barrier of under 15 meV between them count as one.", "The undoped crystal's own electrons and holes change the coefficient by 10 μV/K or more up to 10¹⁸ per cm³ at 900 K, and the second set's often at heavier doping and lower temperature too. Those values hang on the gap, and on giving electrons and holes the same relaxation time.", "The undoped values hang on the gap, and the coefficient above all on the assumption that electrons and holes have the same relaxation time. At 600 and 900 K the two sets disagree even in its sign, so the bands alone don't settle it. At 600 K they hold only for a perfect crystal, since a real one's defects can outnumber so few carriers. At 300 K the gap is too wide for the sums to give them."]}, "run_times": {"this_property": ["r²SCAN single point, 2 runs (7 atoms): 14 s (48 k-points) and 14 s (160 k-points) on 4 vCPUs (AMD EPYC).", "r²SCAN single point with band energies (7 atoms, 96 k-points, bands at 157 k-points): 9 s on 16 vCPUs (AMD EPYC).", "r²SCAN single point with band energies, 3 runs (7 atoms, 96 k-points): from 12 s (bands at 11 k-points) to 20 s (bands at 48 k-points) on 4 vCPUs (AMD EPYC), summing to 47 s.", "r²SCAN+SOC single point with band energies, 9 runs (7 atoms, 80 k-points): from 11 s (bands at 7 k-points) to 56 s (bands at 132 k-points) on 16 vCPUs, summing to 4.3 min.", "Gaussian-process model of a hybrid's correction to the bands, 3 runs: 1 to 2 s each on 4 vCPUs (AMD EPYC), summing to 5 s.", "HSE06+SOC single point with band energies, 2 runs (7 atoms, 16 k-points, light settings): 72 s (bands at 16 k-points) and 1.8 min (bands at 20 k-points) on 16 vCPUs (Intel Xeon).", "BoltzTraP2, band interpolation and Boltzmann transport (7 atoms, 6 bands, 585 irreducible k-points): 15 s on 4 vCPUs (AMD EPYC).", "BoltzTraP2, band interpolation and search for valleys (7 atoms, 6 bands, 585 irreducible k-points): 12 s on 4 vCPUs (AMD EPYC).", "Together these used 2.1 vCPU-hours."]}}